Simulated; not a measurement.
{"formula": "BaZr(PO4)2", "space_group": "C2/m", "property": "electric field gradients and quadrupole couplings", "method": {"name": "r²SCAN", "program": "dft", "known_error": "In our tests on 74 crystals, 83 quadrupole couplings of various elements lay typically 10% from the measured ones, and within 25% four times in five, though small ones can be far off."}, "notes": ["The gradients are for atoms at rest. Vzz is the tensor's principal value of largest size. A coupling is the size of eQVzz/h, for the isotope's tabulated quadrupole moment Q (Stone, IAEA, INDC(NDS)-0833, 2021). A site's number counts its element's sites in the structure's order.", "The remaining notes are on the crystal's structure and ground state.", "The gap in r²SCAN is typically 20 to 30% too narrow, by our tests."], "values": {"sites": {"Ba": {"Vzz_1e21_V_per_m2": -7.56, "asymmetry": 0.24, "isotope": "137Ba", "quadrupole_coupling_size_MHz": 43.1, "highest_NQR_line_MHz": 21.8}, "Zr": {"Vzz_1e21_V_per_m2": -7.13, "asymmetry": 0.37, "isotope": "91Zr", "quadrupole_coupling_size_MHz": 30.3, "highest_NQR_line_MHz": 8.87}, "P": {"Vzz_1e21_V_per_m2": -2.9, "asymmetry": 0.02}, "O1": {"Vzz_1e21_V_per_m2": 8.85, "asymmetry": 0.08, "Vzz_axis": "towards a neighbouring P", "isotope": "17O", "quadrupole_coupling_size_MHz": 5.48, "highest_NQR_line_MHz": 1.64}, "O2": {"Vzz_1e21_V_per_m2": 7.54, "asymmetry": 0.05, "Vzz_axis": "towards a neighbouring P", "isotope": "17O", "quadrupole_coupling_size_MHz": 4.67, "highest_NQR_line_MHz": 1.4}, "O3": {"Vzz_1e21_V_per_m2": 8.58, "asymmetry": 0.16, "Vzz_axis": "towards a neighbouring P", "isotope": "17O", "quadrupole_coupling_size_MHz": 5.31, "highest_NQR_line_MHz": 1.59}}}, "structure": {"cell": {"a": 8.565, "b": 5.334, "c": 7.911, "beta": 93.41}, "sites": [["Ba", "2a", 0, 0, 0], ["Zr", "2c", 0, 0, 0.5], ["P", "4i", 0.3638, 0, 0.7209], ["O", "4i", 0.2287, 0, 0.5846], ["O", "4i", 0.3124, 0, 0.9002], ["O", "8j", 0.0351, 0.2645, 0.3093]], "relaxed_in": "r²SCAN", "starting_structure": "a calculated one from the Materials Project"}, "ground_state": {"method": "r²SCAN", "program": "dft", "energy_above_hull_meV_per_atom": 0, "magnetic_order": "none"}, "notes_on_the_results": {"notes": ["By Löwdin's projections, O1's p orbital along the axis of Vzz holds 1.55 electrons, and the two across it 1.77 each on average; O2's p orbital along the axis of Vzz holds 1.56 electrons, and the two across it 1.76 each on average; O3's p orbital along the axis of Vzz holds 1.55 electrons, and the two across it 1.77 each on average. These counts move charge from anions to cations, so they compare only between sites with like neighbours, and to about 0.03 electron. They can explain a change of tens of percent in a gradient, but no smaller one."]}, "run_times": {"this_property": ["r²SCAN single point with electric field gradients (12 atoms, 240 k-points): 9 s on 4 vCPUs (AMD EPYC).", "r²SCAN single point (12 atoms, 240 k-points): 11 s on 4 vCPUs (AMD EPYC).", "Together these used 80 vCPU-seconds."]}}